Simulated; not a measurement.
{"formula": "LiInTe2", "space_group": "I-42d", "property": "the gap in a hybrid made for molecules, with unscreened exchange at long range", "method": {"name": "a long-range corrected hybrid, starting from the crystal as relaxed in r²SCAN+rVV10", "program": "dft", "settings": {"hybrid": "LC-wPBE"}, "run_in": "LC-ωPBE", "as_run": ["The DFT code calculated the crystal as relaxed in r²SCAN+rVV10, with no atom moved, in LC-ωPBE, which has no exact exchange at short range and 100% at long range, on PBE."], "in_general": "CAM-B3LYP (Yanai et al., 2004) and LC-ωPBE (Vydrov and Scuseria, 2006) lack a crystal's screening. Spin–orbit coupling and zero-point motion are left out. Allowing for those, in our tests CAM-B3LYP's gaps were 1 to 3 eV too wide in semiconductors and main-group oxides, and LC-ωPBE's 4 to 5, reaching 5 and 7 with partly filled d shells. CAM-B3LYP was within about 1 eV in alkali halides and alkaline-earth fluorides. The DFT code gives the levels and the moments. Our own scripts find the band edges, taking levels between the k-mesh's points from a like hybrid of shorter range.", "caveats": ["Spin–orbit coupling, which is left out, may narrow this gap. In our tests on 257 tellurides, pooled over methods from PBE and r²SCAN to hybrids and G₀W₀, it took 0.2 eV off the gap in the median, and up to 0.6."]}, "notes": ["The DFT code calculated the crystal as relaxed in r²SCAN+rVV10, with no atom moved, in LC-ωPBE, which has no exact exchange at short range and 100% at long range, on PBE."], "values": {"band_gap_by_LC-ωPBE_in_eV": 6.73}, "structure": {"cell": {"a": 6.441, "c": 12.598}, "sites": [["Li", "4a", 0, 0, 0], ["In", "4b", 0, 0, 0.5], ["Te", "8d", 0.2422, 0.25, 0.125]], "relaxed_in": "r²SCAN+rVV10", "starting_structure": "a calculated one from the Materials Project"}, "notes_on_the_results": {"notes": ["Band gap (LC-ωPBE): 6.73 eV, direct, at Γ. Spin–orbit coupling, which is left out, may narrow this gap. In our tests on 257 tellurides, pooled over methods from PBE and r²SCAN to hybrids and G₀W₀, it took 0.2 eV off the gap in the median, and up to 0.6. r²SCAN+rVV10's own gap is 1.93 eV, and direct."]}, "run_times": {"this_calculation": ["LC-ωPBE single point (8 atoms, 32 k-points): 45 s on 16 vCPUs (AMD EPYC).", "The DFT code, double-range-separated hybrid single point with band energies (8 atoms, 32 k-points, bands at 2 k-points): 60 s on 16 vCPUs (AMD EPYC).", "Together these used 28 vCPU-minutes."]}}